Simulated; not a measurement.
{"formula": "HgCl", "space_group": "I4/mmm", "property": "the optical frequencies, with the atoms that move in each", "method": {"name": "lattice dynamics at Γ, starting from the crystal as relaxed in PBE+D3", "program": "our DFT code", "run_in": "PBE+D3", "as_run": ["Our DFT code calculated the vibrations at Γ by perturbation theory in PBE+D3, for the relaxed crystal."], "in_general": "The harmonic frequencies at the zone centre of the primitive cell are calculated in the ground state's own method and magnetic order, for a metal or an insulator. They leave out the longitudinal shift, anharmonicity and the rest of the zone, so they can't show that a crystal is stable. Against 15 or more crystals' measurements, r²SCAN's and HSE06's highest frequency was typically 2 or 3% off, more if soft. Our DFT code gives the force constants, or VASP the forces on displaced atoms, from which our own scripts take them. The scripts impose the crystal's symmetry and the acoustic sum rule, and find the modes."}, "notes": ["Our DFT code calculated the vibrations at Γ by perturbation theory in PBE+D3, for the relaxed crystal."], "values": {"lowest_optical_vibration_at_Γ_in_cm⁻¹": 39, "highest_vibration_at_Γ_without_the_longitudinal_shift_in_cm⁻¹": 262}, "structure": {"cell": {"a": 4.492, "c": 11.012}, "sites": [["Hg", "4e", 0, 0, 0.1171], ["Cl", "4e", 0, 0, 0.34]], "relaxed_in": "PBE+D3", "starting_structure": "a measured one from the Crystallography Open Database"}, "notes_on_the_results": {"notes": ["Optical vibrations at Γ in cm⁻¹, each with the element that has the largest share of its kinetic energy: 39 (×2, 99% Hg), 68 (×2, 85% Cl), 130 (×2, 99% Cl), 153 (70% Hg), 222 (85% Cl), 262 (70% Cl). In a polar crystal these are the transverse frequencies.", "Each element's frequency in cm⁻¹, if one of its atoms moved in every primitive cell, all in step, with the other atoms held, as a root mean square over sites and directions: Hg 90 and Cl 152. The root mean square of all the frequencies at Γ, with the three acoustic ones as zero, is 125 cm⁻¹."]}, "run_times": {"this_calculation": ["Our DFT code, PBE+D3 DFPT Γ-point phonons with their ground state (4 atoms, 75 k-points): 13 s on 4 vCPUs (Intel Xeon)."]}}